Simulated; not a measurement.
{"formula": "Pb(HF)2(AsF6)2", "space_group": "P-1", "property": "refractive index and optical absorption", "method": {"name": "r²SCAN+rVV10 by independent particles, moved to HSE06's gap, without excitons, local fields, phonons or spin–orbit coupling", "program": "dft", "known_error": "In our tests on 54 crystals with direct gaps over 1.2 eV, it missed the refractive index measured below the gap by 3% on average, while Abbe numbers were about a quarter too high, and absorption near the edge was often only half the measured."}, "notes": ["Local fields would lower the index and the absorption most for light polarised perpendicular to its chains. If p, d or f levels of Pb form a band edge, spin–orbit coupling mixes them, which can shrink the spread between polarisations.", "The onsets share the error of HSE06's gap. In our tests on ten halides of Tl or Pb, HSE06 without spin–orbit coupling missed the measured gap by 0.3 eV on average, either way.", "In our tests on five halides of Tl or Pb, HSE06's gap with the coupling was 0.4 to 1.0 eV narrower than the measured one.", "Coordinates of k are in the reciprocal axes of the conventional cell.", "The remaining notes are on the crystal's structure and ground state.", "Without spin–orbit coupling, the gap in r²SCAN+rVV10 of a halide of Tl or Pb is typically about 10% too narrow.", "With spin–orbit coupling a gap in r²SCAN+rVV10 is usually too narrow, so it needn't be nearer the real one than the gap without."], "caution": "Some of these results are doubtful; see the notes after them.", "structure": {"cell": {"a": 4.939, "b": 7.298, "c": 7.568, "alpha": 94.89, "beta": 78.79, "gamma": 76.38}, "sites": [["Pb", "1a", 0, 0, 0], ["As", "2i", 0.3822, 0.3241, 0.259], ["H", "2i", 0.0927, 0.3516, 0.799], ["F", "2i", 0.0797, 0.4268, 0.1764], ["F", "2i", 0.1783, 0.3158, 0.4648], ["F", "2i", 0.1826, 0.2227, 0.8054], ["F", "2i", 0.3403, 0.0969, 0.1784], ["F", "2i", 0.3055, 0.7997, 0.6835], ["F", "2i", 0.4059, 0.6891, 0.9614], ["F", "2i", 0.4322, 0.5413, 0.3203]], "relaxed_in": "r²SCAN+rVV10", "starting_structure": "a guess, made by putting other elements into another crystal's structure, and relaxing or resizing it with learned potentials"}, "values": {"refractive_index_at_long_wavelengths": 1.46, "electronic_permittivity": 2.13, "refractive_index_at_589_nm": 1.47, "refractive_index_at_589_nm_by_polarisation": {"at 8° from c": 1.46, "at 26° from a": 1.46, "at 43° from b": 1.48}, "birefringence_at_long_wavelengths": 0.028, "birefringence_at_589_nm": 0.029, "abbe_number": 69, "onset_of_direct_absorption_at_1_per_μm_eV": 7.35, "onset_above_band_gap_eV": 0.03, "onset_of_direct_absorption_at_10_per_μm_eV": 7.47, "direct_absorption_at_589_nm_per_μm": 0, "efficiency_of_an_ideal_solar_cell_0.5_μm_thick_by_direct_absorption_percent": 0.0}, "ground_state": {"method": "r²SCAN+rVV10", "program": "dft", "energy_above_hull_meV_per_atom": 15, "magnetic_order": "none"}, "notes_on_the_results": {"notes": ["Every transition is moved up by 1.21 eV, which makes the least direct gap 7.35 eV, as in HSE06. The band gap in HSE06 is 7.32 eV, and without phonons nothing is absorbed between the two.", "The transition across r²SCAN+rVV10's least direct gap, at the zone-boundary point k = (0, 0.5, 0), is allowed: its Kane energy 2|p|²/m is 1.43 eV, as a mean over polarisations.", "Some polarisation reaches 1 per μm at 7.35 eV, and at 7.49 eV all of them do, a spread of 0.13 eV. The first polarisation lies at 27° from b and the last nearly perpendicular to the bc plane, 90° apart.", "Up to 14 eV, the mean ε₂, smoothed by 0.1 eV, has peaks of 1.3 at 7.6 eV, 4.1 at 9.2 eV, 0.95 at 10.9 eV and 1.7 at 12.8 eV.", "Spin–orbit coupling, which is left out, narrows the least direct gap by 0.34 eV, and may move the onsets by as much.", "The remaining notes are on the crystal's structure and ground state.", "The crystal's relaxation moved far from the starting structure."]}, "run_times": {"this_property": ["HSE06 single point with band energies (19 atoms, 24 k-points, bands at 7 k-points): 17 s on 16 vCPUs (Intel Xeon).", "r²SCAN+rVV10 single point with independent-particle optics (19 atoms, 72 k-points, 36-point k-mesh for the optics, 132 bands, k·p interpolation between the k-points): 13 s on 16 vCPUs (AMD EPYC).", "r²SCAN+rVV10 single point with independent-particle optics (19 atoms, 72 k-points, 1 k-point for the optics, 39 empty bands): 9 s on 16 vCPUs (AMD EPYC).", "Together these used 10 vCPU-minutes."]}}